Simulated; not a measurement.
{"formula": "Ti2CoCu", "space_group": "P4/mmm", "property": "plasma frequency and Fermi velocity", "method": {"name": "r²SCAN", "program": "The DFT code and BoltzTraP2 26.3.1", "known_error": "In our tests on 28 metals, its plasma frequencies missed the measured ones by 13% in the median and were mostly too high, most of all in the magnets Fe and FeSn, at 1.7 and 2.6 times the measured."}, "notes": ["BoltzTraP2 interpolated the bands from 336 irreducible k-points. The sums over the Fermi surface are at 300 K, without spin–orbit coupling. The plasma frequency is Drude's, unscreened. All electrons are taken to have one mean free path λ, which isn't calculated. Correlations that make electrons heavier are left out.", "These are the figures of the magnetic order that is given, and can change much with that order.", "The remaining notes are on the crystal's structure and ground state.", "r²SCAN puts the magnetic metals Cr, Fe and Co too low in energy beside many of their compounds, so one that has been made can seem unstable, most of all where that element is among its competing phases.", "r²SCAN can give a metal moments that are too large, or that the real one lacks, and can choose the wrong order."], "values": {"plasma_frequency_eV": 4.04, "rms_fermi_velocity_1e5_m_per_s": 4.26, "resistivity_times_mean_free_path_1e-16_ohm_m2": 13.4, "lowest_plasma_frequency_eV": 3.86, "highest_plasma_frequency_eV": 4.37, "resistivity_times_mean_free_path_along_best_axis_1e-16_ohm_m2": 11.1, "resistivity_times_mean_free_path_along_worst_axis_1e-16_ohm_m2": 15.0, "spin_polarisation_of_current_percent": -54}, "structure": {"cell": {"a": 4.293, "c": 3.018}, "sites": [["Ti", "2e", 0, 0.5, 0.5], ["Co", "1a", 0, 0, 0], ["Cu", "1c", 0.5, 0.5, 0]], "relaxed_in": "r²SCAN", "starting_structure": "a calculated one from the Alexandria database"}, "ground_state": {"method": "r²SCAN", "program": "dft", "energy_above_hull_meV_per_atom": 56, "magnetic_order": "ferrimagnetic"}, "notes_on_the_results": {"notes": ["The plasma frequency is 3.86 eV in the ab plane and 4.37 along c, with a root mean square of 4.04.", "The resistivity times λ is 15.0 × 10⁻¹⁶ Ω m² in the ab plane and 11.1 along c, with a harmonic mean of 13.4.", "The mean plasma frequency is 1.93 eV for the majority spin and 3.55 eV for the minority spin, which add in squares. In these sums the two spins have 0.18 and 0.30 states per eV and atom, with root-mean-square velocities of 3.35 and 4.70 × 10⁵ m/s. With one relaxation time, the current's spin polarisation is 54%, in favour of the minority spin."]}, "run_times": {"this_property": ["r²SCAN single point with band energies (4 atoms, 3,630 k-points, bands at 135 k-points, spin-polarised): 69 s on 4 vCPUs (Intel Xeon).", "r²SCAN single point with band energies, 2 runs (4 atoms, 3,630 k-points, spin-polarised): 14 s (bands at 336 k-points) and 14 s (bands at 320 k-points) on 16 vCPUs (Intel Xeon).", "BoltzTraP2, band interpolation and Boltzmann transport, 2 runs (4 atoms, 10 bands): 9 s (336 irreducible k-points) and 11 s (135 irreducible k-points) on 4 vCPUs (AMD EPYC).", "Together these used 13 vCPU-minutes."]}}